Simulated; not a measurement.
{"formula": "ScMnSi", "space_group": "P4/nmm", "property": "plasma frequency and Fermi velocity", "method": {"name": "r²SCAN", "program": "The DFT code and BoltzTraP2 26.3.1", "known_error": "In our tests on 28 metals, its plasma frequencies missed the measured ones by 13% in the median and were mostly too high, most of all in the magnets Fe and FeSn, at 1.7 and 2.6 times the measured."}, "notes": ["BoltzTraP2 interpolated the bands from 196 irreducible k-points. The sums over the Fermi surface are at 300 K, without spin–orbit coupling. The plasma frequency is Drude's, unscreened. All electrons are taken to have one mean free path λ, which isn't calculated. Correlations that make electrons heavier are left out.", "These are the figures of the magnetic order that is given, and can change much with that order.", "The remaining notes are on the crystal's structure and ground state.", "r²SCAN can give a metal moments that are too large, or that the real one lacks, and can choose the wrong order.", "r²SCAN's large moments on Mn made several metals' volumes over 5% too large in our tests."], "caution": "The crystal's structure or ground state is in some doubt; see the notes after the results.", "values": {"plasma_frequency_eV": 1.75, "rms_fermi_velocity_1e5_m_per_s": 1.66, "resistivity_times_mean_free_path_1e-16_ohm_m2": 27.7, "lowest_plasma_frequency_eV": 1.62, "highest_plasma_frequency_eV": 1.99, "resistivity_times_mean_free_path_along_best_axis_1e-16_ohm_m2": 22.2, "resistivity_times_mean_free_path_along_worst_axis_1e-16_ohm_m2": 31.6}, "structure": {"origin_choice": 2, "cell": {"a": 3.839, "c": 6.803}, "sites": [["Sc", "2c", 0.25, 0.25, 0.3456], ["Mn", "2a", 0.75, 0.25, 0], ["Si", "2c", 0.25, 0.25, 0.7624]], "relaxed_in": "r²SCAN", "starting_structure": "a calculated one from the Open Quantum Materials Database"}, "ground_state": {"method": "r²SCAN", "program": "dft", "energy_above_hull_meV_per_atom": 33, "magnetic_order": "antiferromagnetic"}, "notes_on_the_results": {"notes": ["The plasma frequency is 1.62 eV in the ab plane and 1.99 along c, with a root mean square of 1.75. On their own k-mesh, these sums have 0.71 states per eV and atom at the Fermi level.", "The resistivity times λ is 31.6 × 10⁻¹⁶ Ω m² in the ab plane and 22.2 along c, with a harmonic mean of 27.7.", "The remaining notes are on the crystal's structure and ground state.", "The crystal lies 33 meV per atom above another structure of this formula, one built by analogy with a form of ScFeSi, in space group Pnma.", "Another structure of this formula, one from the Materials Project in space group P-62m, lies 24 meV per atom below the crystal."]}, "run_times": {"this_property": ["r²SCAN single point with band energies, 3 runs (6 atoms, 1,024 k-points, spin-polarised): from 10 s (bands at 196 k-points) to 29 s (bands at 320 k-points) on 16 vCPUs (AMD EPYC), summing to 51 s.", "BoltzTraP2, band interpolation and Boltzmann transport, 2 runs (6 atoms, 10 bands): 3 s (84 irreducible k-points) and 3 s (196 irreducible k-points) on 4 vCPUs (AMD EPYC).", "Together these used 14 vCPU-minutes."]}}